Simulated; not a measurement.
{"formula": "Y5MgPd6", "space_group": "Immm", "property": "orbital make-up of the electronic states", "method": {"name": "r²SCAN, with Löwdin's projections of the states", "program": "our DFT code", "known_error": "In our tests on 61 crystals, our DFT code and VASP agreed within 0.05 eV on a centre and 1 point on a share nine times in ten, but another choice of orbitals often changes a share by 10 to 60% of itself, and typically moves a centre by 0.1 eV, or by 0.3 for an early metal's d and 0.7 for a metal's p."}, "notes": ["Our DFT code projects the states on free atoms' orbitals, made orthogonal by Löwdin's method, and our own script averages over energy, so counts and shares are approximate.", "A shell's centre is the mean energy of the middle 80% of its filled states, over all its element's atoms, and its marks are the means around their 10% and 90% points. Its count includes its share of the bonds, so a formally empty shell has one too.", "Energies are from the Fermi level, and states are counted down to −12 eV, or −17 for Y 4d. A shell may have gaps between its marks, so its centre is a mean and needn't be a level. Weight in a distant band can pull a mark far out, and the centre too.", "Densities of states are of both spins, and are converged to about 5%, except beside narrow peaks and in dips. Those at the Fermi level are averaged over about 0.1 eV, so beside a steep edge they take in its tail.", "The rest of the states lies in shells that aren't named, such as most elements' outer s, or in no orbital, as between the atoms. Most metals' empty p shells aren't projected on, so their neighbours' counts and shares take in part of that weight.", "The d shell of Y is wide enough to take in part of the neighbours' states, so its weight in the filled states and at the Fermi level can be too high."], "structure": {"cell": {"a": 4.906, "b": 6.904, "c": 14.635}, "sites": [["Y", "2a", 0, 0, 0], ["Y", "4i", 0, 0, 0.3431], ["Y", "4j", 0.5, 0, 0.1702], ["Mg", "2d", 0.5, 0, 0.5], ["Pd", "4h", 0, 0.2629, 0.5], ["Pd", "8l", 0, 0.2486, 0.1667]], "relaxed_in": "r²SCAN", "starting_structure": "a calculated one from the Alexandria database"}, "values": {"filled_shells": {"Y 4d": {"electrons_per_atom": 2.0, "centre_eV": -2.5, "lower_mark_eV": -4.3, "upper_mark_eV": -0.3}, "Pd 4d": {"electrons_per_atom": 9.3, "centre_eV": -3.39, "lower_mark_eV": -4.2, "upper_mark_eV": -2.4}}, "states_at_the_fermi_level_per_eV_per_atom": 0.53, "mean_states_per_eV_per_atom_in_ranges_from_the_fermi_level": {"−1.5 to 0 eV": 0.45, "−0.3 to 0 eV": 0.5, "0 to 0.3 eV": 0.52, "0 to 1.5 eV": 0.74}, "shares_at_the_fermi_level_percent": {"Y 4d": 55, "Pd 4d": 15, "the rest": 31}, "states_at_the_fermi_level_per_eV_per_atom_of_its_element": {"Y 4d": 0.7, "Pd 4d": 0.16}}, "ground_state": {"method": "r²SCAN", "program": "our DFT code", "energy_above_hull_meV_per_atom": 39, "magnetic_order": "none"}, "notes_on_the_results": {"notes": ["Within 1.5 eV of the Fermi level the density of states, per eV and atom and averaged over about 0.1 eV, is highest (1.14) at +1.40 eV. Within 1.5 eV of the Fermi level it is lowest (0.38) at −1.20 eV."]}, "run_times": {"this_property": ["Our DFT code, r²SCAN single point with density of states (12 atoms, 8×8×8 k-mesh, 14×14×14 k-mesh for the density of states): 68 s on 16 vCPUs (AMD EPYC)."]}}